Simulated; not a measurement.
{"formula": "C14H6CuN7", "space_group": "C222_1", "property": "refractive index and optical absorption", "method": {"name": "r²SCAN+rVV10 by independent particles, moved to HSE06's gap, without excitons, local fields, phonons or spin–orbit coupling", "program": "dft", "known_error": "In our tests on 54 crystals with direct gaps over 1.2 eV, it missed the refractive index measured below the gap by 3% on average, while Abbe numbers were about a quarter too high, and absorption near the edge was often only half the measured."}, "notes": ["Local fields would lower the index and the absorption most for light polarised perpendicular to its chains.", "The onsets share the error of HSE06's gap. In our tests on 80 compounds of Cu or Ag, HSE06 missed the measured gap by 0.35 eV on average, and was usually too narrow.", "Coordinates of k are in the reciprocal axes of the conventional cell.", "The remaining notes are on the crystal's structure and ground state.", "The gap in r²SCAN+rVV10 is typically 20 to 30% too narrow, by our tests."], "structure": {"cell": {"a": 4.765, "b": 19.667, "c": 15.524}, "sites": [["Cu", "4a", 0.1996, 0, 0], ["C", "4b", 0, 0.014, 0.25], ["C", "4b", 0, 0.9427, 0.25], ["C", "8c", 0.1061, 0.1252, 0.2816], ["C", "8c", 0.1194, 0.4641, 0.8582], ["C", "8c", 0.1165, 0.3305, 0.0811], ["C", "8c", 0.1883, 0.1192, 0.5504], ["C", "8c", 0.1725, 0.0565, 0.3007], ["C", "8c", 0.2334, 0.1807, 0.3228], ["N", "4b", 0, 0.8838, 0.25], ["N", "8c", 0.0335, 0.0782, 0.5268], ["N", "8c", 0.0588, 0.4795, 0.5949], ["N", "8c", 0.1545, 0.2761, 0.8603], ["H", "8c", -0.0516, 0.3551, 0.1174], ["H", "8c", 0.0257, 0.3032, 0.0266], ["H", "8c", 0.2721, 0.205, 0.6228]], "relaxed_in": "r²SCAN+rVV10", "starting_structure": "a measured one from the Crystallography Open Database"}, "values": {"refractive_index_at_long_wavelengths": 1.82, "electronic_permittivity": 3.33, "refractive_index_at_589_nm": 1.91, "refractive_index_at_589_nm_by_polarisation": {"along a": 1.91, "along b": 1.97, "along c": 1.85}, "birefringence_at_long_wavelengths": 0.131, "birefringence_at_589_nm": 0.126, "abbe_number": 11, "onset_of_direct_absorption_at_1_per_μm_eV": 3.36, "onset_above_band_gap_eV": 0.1, "onset_of_direct_absorption_at_10_per_μm_eV": 3.44, "direct_absorption_at_589_nm_per_μm": 0, "efficiency_of_an_ideal_solar_cell_0.5_μm_thick_by_direct_absorption_percent": 1.8}, "ground_state": {"method": "r²SCAN+rVV10", "program": "dft", "energy_above_hull_meV_per_atom": 352, "magnetic_order": "none"}, "notes_on_the_results": {"notes": ["Every transition is moved up by 1.17 eV, which makes the least direct gap 3.36 eV, as in HSE06. The band gap in HSE06 is 3.26 eV, and without phonons nothing is absorbed between the two.", "The transition across r²SCAN+rVV10's least direct gap, at the zone-boundary point k = (0.5, 0.5, 0), is weak: its Kane energy 2|p|²/m is 0.20 eV, as a mean over polarisations (0.60 along a, 0.00 along b and 0.00 along c). That is summed over the 2 transitions within about 0.03 eV of the lowest. The first transition at that point whose mean Kane energy is 1 eV or more lies 1.24 eV higher. But absorption is strong just above that gap, so the transition across the least direct gap doesn't describe the edge.", "The polarisations' onsets lie close together: their spread, from where one reaches 1 per μm to where all do, is 0.05 eV.", "Up to 10 eV, the mean ε₂, smoothed by 0.1 eV, has 6 peaks, of which the lowest in energy and the most prominent are 2.3 at 3.6 eV, 2.3 at 4.0 eV, 4.3 at 5.0 eV and 3.7 at 9.4 eV.", "The remaining notes are on the crystal's structure and ground state.", "Its volume ends 7% smaller than in the measured structure from which it began. The calculation leaves out thermal and zero-point expansion."]}, "run_times": {"this_property": ["HSE06 single point with band energies (56 atoms, 20 k-points, bands at 5 k-points): 99 s on 32 vCPUs (AMD EPYC).", "r²SCAN+rVV10 single point with independent-particle optics, 2 runs (56 atoms, 24 k-points): 66 s (1 k-point for the optics, 78 empty bands) and 8.0 min (159 empty bands, k·p interpolation between the k-points) on 16 vCPUs (AMD EPYC).", "Together these used 3.3 vCPU-hours."]}}